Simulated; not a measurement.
{"formula": "K2NbCl4F2", "space_group": "C2/m", "property": "band gap", "method": {"name": "HSE06, without phonons or spin–orbit coupling", "program": "dft", "known_error": "In our one test on a magnet of a 4d or 5d metal HSE06's gap was about 2 eV wider than the measured one, and in 44 magnetic insulators of 3d metals it missed by 0.7 eV on average."}, "notes": ["Whether the gap is direct is judged in the zone of the magnetic cell, which is twice as large as the crystal's primitive cell and folds its bands.", "Excitations within a partly filled d shell can absorb light far below this gap.", "An atomic sphere holds only a third to three quarters of a 4d or 5d ion's spin.", "The remaining notes are on the crystal's structure and ground state.", "r²SCAN+rVV10 can choose the wrong magnetic order, or give one to a crystal that really has none."], "values": {"band_gap_eV": 2.57, "gap_type": "direct", "least_direct_gap_eV": 2.57, "sizes_of_the_largest_moments_within_atomic_spheres_μB": {"Nb": 0.42}}, "structure": {"cell": {"a": 8.561, "b": 9.885, "c": 6.488, "beta": 130.22}, "sites": [["K", "4g", 0, 0.2169, 0], ["Nb", "2c", 0, 0, 0.5], ["Cl", "4h", 0, 0.2481, 0.5], ["Cl", "4i", 0.2902, 0, 0.9852], ["F", "4i", 0.1704, 0, 0.4057]], "relaxed_in": "r²SCAN+rVV10", "starting_structure": "a calculated one, made by putting other elements into a structure from the Materials Project or the Crystallography Open Database and relaxing it with the learned potential PET-OMat"}, "ground_state": {"method": "r²SCAN+rVV10", "program": "dft", "energy_above_hull_meV_per_atom": 0, "band_gap_eV": 1.29, "magnetic_order": "antiferromagnetic"}, "run_times": {"this_property": ["HSE06 single point with band energies (18 atoms, 30 k-points, bands at 4 k-points, spin-polarised): 30 s on 16 vCPUs (AMD EPYC)."]}}